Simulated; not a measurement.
{"formula": "Cs2AlF5", "space_group": "Pmn2_1", "property": "effective masses", "method": {"name": "r²SCAN without spin–orbit coupling or phonons, as the bare bands' conductivity masses, averaged over each edge's carriers at 300 K", "program": "The DFT code and BoltzTraP2 26.3.1", "known_error": "We have no test on bands as narrow as its holes', whose masses depend strongly on the functional, and whose real carriers often hop as small polarons, while in our tests the electrons' masses of 12 semiconductors were 8% off HSE06's."}, "notes": ["A carrier's mass is the harmonic mean over directions.", "The distance to the next band is the least at one k-point, among the states within 0.1 eV of the edge.", "A density-of-states mass gives the effective density of states at 300 K, and can lie under the conductivity mass where a band isn't parabolic.", "Values are capped at 50 mₑ. A heavier mass is only rough, and the interpolation's noise can make it far too light.", "Coordinates of k are in the reciprocal axes of the conventional cell.", "The remaining notes are on the crystal's structure and ground state.", "The gap of a halide in r²SCAN is typically 25 to 35% too narrow, by our tests."], "structure": {"cell": {"a": 6.323, "b": 12.727, "c": 11.46}, "sites": [["Cs", "2a", 0, 0.0096, 0], ["Cs", "2a", 0, 0.2343, 0.3303], ["Cs", "2a", 0, 0.3537, 0.9554], ["Cs", "2a", 0, 0.5618, 0.682], ["Cs", "2a", 0, 0.6644, 0.0372], ["Cs", "2a", 0, 0.819, 0.3317], ["Al", "2a", 0, 0.0899, 0.6649], ["Al", "2a", 0, 0.5281, 0.3241], ["Al", "2a", 0, 0.8775, 0.6716], ["F", "2a", 0, 0.1574, 0.7973], ["F", "2a", 0, 0.4408, 0.1973], ["F", "2a", 0, 0.6184, 0.4459], ["F", "2a", 0, 0.8122, 0.8059], ["F", "2a", 0, 0.9809, 0.5493], ["F", "4b", 0.1867, 0.9849, 0.7282], ["F", "4b", 0.209, 0.1539, 0.5965], ["F", "4b", 0.2031, 0.6089, 0.2559], ["F", "4b", 0.2101, 0.8105, 0.607], ["F", "4b", 0.2032, 0.4479, 0.3924]], "relaxed_in": "r²SCAN", "starting_structure": "a measured one from the Crystallography Open Database"}, "values": {"electron_mass_mₑ": 0.54, "electron_masses_by_direction_mₑ": {"along a": 0.52, "along c": 0.54, "along b": 0.56}, "electron_density_of_states_mass_mₑ": 0.53, "effective_density_of_conduction_states_at_300_K_per_cm3": 9.7e+18, "conduction_bottom_at": "Γ", "distance_to_the_next_conduction_band_eV": 0.85, "hole_mass_mₑ": "over 50", "hole_masses_by_direction_mₑ": {"along a": 28, "along c": "over 50", "along b": "over 50"}, "hole_density_of_states_mass_mₑ": 21, "effective_density_of_valence_states_at_300_K_per_cm3": 2.5e+21, "valence_top_at": "near k = (0.4, 0.5, 0)", "distance_to_the_next_valence_band_eV": 0.0}, "ground_state": {"method": "r²SCAN", "program": "dft", "energy_above_hull_meV_per_atom": 0, "magnetic_order": "none"}, "notes_on_the_results": {"notes": ["Holes, whose edge lies at a point near k = (0.4, 0.5, 0): 28.1 mₑ along a, 130 along c and over 4200 along b, with a harmonic mean of 69. Their density-of-states mass, with all bands and valleys, is 21.3 mₑ. At the edge's own wavevector, the next band lies 0.02 eV lower. Among the states within 0.1 eV of the edge, that vertical distance falls to zero."]}, "run_times": {"this_property": ["r²SCAN single point with band energies, 6 runs (48 atoms, 12 k-points): from 21 s (bands at 9 k-points) to 3.4 min (bands at 320 k-points) on 16 vCPUs (AMD EPYC), summing to 11 min.", "r²SCAN single point with band energies (48 atoms, 12 k-points, bands at 1 k-point): 36 s on 4 vCPUs (AMD EPYC).", "BoltzTraP2, band interpolation and Boltzmann transport (48 atoms, 14 bands, 204 irreducible k-points): 5 s on 4 vCPUs (Intel Xeon).", "Together these used 2.9 vCPU-hours."]}}